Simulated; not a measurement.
{"formula": "Y3BiO7", "space_group": "P-1", "property": "point defect", "of": {"defect": "interstitial O"}, "method": {"name": "r²SCAN supercell at one k-point, searched from several starting structures in PBEsol, corrected for its size, and set against HSE06's band edges", "program": "VASP 6.6.1, with our DFT code for the band edges and the permittivity, and pydefect 0.10.1 for the correction"}, "notes": ["Charges from +2 to −2 were calculated, in a supercell of 66 atoms whose images lie 9.9 Å apart. There, at one mean-value k-point, away from Γ, VASP relaxed 17 defect structures with PBEsol, and then, with r²SCAN, the best at each charge that the defect held. A relaxation stops, often at its first step in the second functional, once it is predicted to gain under 4 meV more in the first or 8 meV in the second, and that gain is counted. One that runs out of steps may have up to 50 meV left. The size correction (after Kumagai and Oba) uses a static permittivity of 15 to 21 by axis.", "The remaining notes are on the crystal's structure and ground state.", "The gap in r²SCAN is typically 20 to 30% too narrow, by our tests."], "caution": "Some of these results are doubtful; see the notes after them.", "structure": {"cell": {"a": 6.497, "b": 6.488, "c": 7.643, "alpha": 73.1, "beta": 89.69, "gamma": 81.3}, "sites": [["Y", "2i", 0.2651, 0.4768, 0.3869], ["Y", "2i", 0.271, 0.4629, 0.8827], ["Y", "2i", 0.462, 0.9944, 0.2516], ["Bi", "1a", 0, 0, 0], ["Bi", "1b", 0, 0, 0.5], ["O", "2i", 0.0672, 0.6517, 0.6206], ["O", "2i", 0.0741, 0.6708, 0.0366], ["O", "2i", 0.1209, 0.9013, 0.2754], ["O", "2i", 0.2964, 0.0712, 0.5145], ["O", "2i", 0.2996, 0.0759, 0.9517], ["O", "2i", 0.4436, 0.3515, 0.1671], ["O", "2i", 0.4545, 0.3624, 0.6555]], "relaxed_in": "r²SCAN", "starting_structure": "a guess, made by putting other elements into another crystal's structure, and relaxing or resizing it with learned potentials"}, "values": {"host_band_gap_eV": 3.05, "stable_charges": null, "transition_levels": [{"charges": "+2/0", "above_valence_band_eV": 0.72, "below_conduction_band_eV": 2.33}, {"charges": "0/-2", "above_valence_band_eV": 1.82, "below_conduction_band_eV": 1.23}], "formation_energy_with_fermi_level_at_valence_band_top_eV": {"+2": -0.15, "0": 1.29, "-1": 3.68, "-2": 4.93}, "formation_energy_with_fermi_level_in_mid_gap_eV": 1.29, "growth_for_these_energies": {"chemical_potentials_from_elements_at_0_K_eV": {"O": -0.62}, "in_equilibrium_with": ["solid Y₂O₃ from the Materials Project", "solid Y₃Bi₅O₁₂ (structure by analogy)"]}}, "ground_state": {"method": "r²SCAN", "program": "our DFT code", "energy_above_hull_meV_per_atom": 0, "magnetic_order": "none"}, "notes_on_the_results": {"notes": ["Aligned by the mean electrostatic potential, HSE06's valence-band top lies 0.74 eV below r²SCAN's, and its conduction-band bottom 0.25 eV above r²SCAN's, whose gap is 2.05 eV with the supercell's settings. These values leave out spin–orbit coupling, which widens the ground state's gap by 0.04 eV. Unless it is said below, a deep level stays put while those edges move, so its depth changes by that edge's shift.", "The level (+2/0) takes more than one electron at once (negative U), and there the charge +1 lies 0.74 eV higher. The level (0/−2) takes more than one electron at once (negative U), and there the charge −1 lies 0.57 eV higher.", "At a charge of −2, it has 2 Bi at 2.14 to 2.20 Å, 2 Y at 2.32 to 2.36 Å and 5 O at 2.55 to 2.61 Å. At a charge of 0, it has 1 O at 1.47 Å, and one O atom has moved 0.7 Å away from it. At a charge of +2, it has 2 O at 1.48 Å.", "By these energies the crystal can't form from O₂ at 1000 K and 1 bar (−1.10 eV for O), so the growth that needs the least of that gas is taken, whether or not it is the best. From its element at 0 K, whatever else that would form, it costs 0.62 eV less.", "A separate search, for the crystal's doping limits, found this defect lower, with a formation energy at the valence-band top of 7.76 eV at a charge of −3. So which charges are stable isn't settled, nor is any level or energy that this undercuts.", "These numbers aren't settled, and are only for information. The charges that came out stable are +2, 0 and −2. With the Fermi level at the valence-band top, the formation energy came out at 1.30 eV at a charge of +1.", "With the Fermi level less than 0.08 eV above the valence-band top, or less than 0.59 eV below the conduction-band bottom, its energy is below zero, so it would form until it had pushed the Fermi level back.", "The level (+2/0) lies inside r²SCAN's own valence band, and would leave the gap if it moved with that edge to HSE06's. By this method, the last hole at a charge of +2 is bound hardly more deeply, if at all, than one that traps itself in the perfect crystal, which gains 0.78 eV with its self-interaction avoided. So it may belong or pass to the host, and that charge may not be stable. Only its likeliest places were calculated, so a lower one may have been missed. Only the nearest neighbours are listed, so longer bonds may be left out. In such a compound of Bi, HSE06's gap may be too wide as well as too narrow, and the levels' depths err with it. The edges' error also passes into the formation energies of charged states, and of those with a shallow or localised carrier.", "The remaining notes are on the crystal's structure and ground state.", "Learned potentials relaxed some other structures of this formula and put them higher, and DFT didn't calculate them, so one may still be lower."], "on_the_method": {"known_error": "This sort of defect wasn't checked systematically, but donors' levels deeper than 0.1 eV were 0.4 eV from measured ones on average, and anion vacancies' 0.6 eV; formation energies were 0.5 eV off for Schottky and Frenkel pairs, nearly all in halides, and a like calculation of neutral oxygen vacancies was 0.8 eV off."}}, "run_times": {"this_property": ["Our DFT code, r²SCAN single point (22 atoms, 36 k-points): 11 s on 4 vCPUs (AMD EPYC).", "Our DFT code, HSE06 single point with band energies (22 atoms, 36 k-points, bands at 1 k-point): 3.3 min on 16 vCPUs (AMD EPYC).", "Our DFT code, r²SCAN single point with band energies (22 atoms, 75 k-points, bands at 4 k-points): 8 s on 16 vCPUs (AMD EPYC).", "Our DFT code, r²SCAN DFPT Γ-point phonons, permittivity and Born charges with their ground state (22 atoms, 60 k-points, further k-points of its own for the field's response): 93 s on 16 vCPUs (AMD EPYC).", "pydefect, finite-size charge corrections, 25 runs: 2 to 4 s each on 4 vCPUs, summing to 72 s.", "Its runs, timed or not, include those on the perfect crystal, and any on an element, but not those behind its hull of competing phases."]}}